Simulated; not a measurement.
{"material": "amorphous SiO₂/largely crystalline HfO₂ with an oxide layer of 50% Ag and 50% V", "family": "dipole layers between amorphous silica and largely crystalline hafnia", "design": {"dopant": "Ag", "codopant": "V", "share": 50}, "added_cations_1e14_per_cm2": {"Ag": 3.63, "V": 3.63}, "method": "Learned potentials made this structure. NEP89 quenched the two films, and PET-MAD relaxed them, and then, with every mass set to 25 u, melted the middle of the stack at 5000 K, held it at 3200 K for 4.5 ps, cooled it to 1400 K in 9 ps and then to 100 K, and relaxed it. r²SCAN at 500 eV (PAW, Γ point, dipole correction) then relaxed it for up to 12 steps, towards 0.12 eV/Å. Atoms tagged 0 stayed where the potentials put them, and those tagged 2 moved as one body. The undoped stacks' and crystalline oxides' values were calculated beforehand in the DFT code, with the same PAW files. A threshold shift is the vacuum step of a blank, which is the same stack with a layer of HfO₂, less this stack's.", "check_against_measurements": "This method missed its check: for six elements, differences between mean shifts were 0.32 V off, where 0.25 was allowed and predicting no change gives 0.44. That supports a large change's direction, and not its size. The other quantities are unchecked. No measured shift was compared for Ag. No measured shift was compared for V.", "limits": "There is no silicon channel, gate metal or fixed charge, and the layer was put at the interface by hand. The potentials have no explicit long-range electrostatics. PET-MAD's energies favour large dipoles more than r²SCAN's do, so it probably exaggerates differences between layers. The slab's free faces can set its gap. The melt's height is fixed by an assumed volume for each oxide, which the added thickness mostly repeats.", "note": "This is one small glass. Its step scatters from glass to glass by 0.6 to 1.2 V, depending on the layer, so only the mean of many is a prediction. A state's shares are as the DFT code divides it among the atoms, and another division would give other shares.", "zero_of_the_shifts": "The blank only adds HfO₂ to HfO₂, which should shift nothing, yet its vacuum step lies 0.26 ± 0.05 V from that of the stack with no layer, for an unknown cause. So the zero of these shifts is unsure by about that much, and those from the blank were mostly more negative than the measured ones.", "threshold_shift_of_all_cells_V": {"mean": -0.588, "standard_error": 0.077, "cells": 123, "mean_from_the_stack_with_no_layer": -0.32}, "r2SCAN": {"vacuum_step_hafnia_less_silica_eV": -1.6, "slab_gap_eV": 1.995, "highest_filled_state_shares": {"Si": 0.02, "O": 0.4, "Hf": 0.01, "V": 0.01, "Ag": 0.57}, "lowest_empty_state_shares": {"Si": 0.01, "O": 0.27, "Hf": 0.05, "V": 0.67, "Ag": 0.01}, "threshold_shift_V": 0.06, "largest_force_left_eV_per_angstrom": 0.097, "dopants": {"Ag": {"effective_coordination_number": 2.91, "oxygen_bond_angstrom": 2.308, "share_of_its_oxygens_on_Si": 0.42, "share_of_its_oxygens_on_Hf": 0.58}, "V": {"effective_coordination_number": 3.79, "oxygen_bond_angstrom": 1.717, "share_of_its_oxygens_on_Si": 0.06, "share_of_its_oxygens_on_Hf": 0.88}}, "Si_O_Si_bridges": 44, "oxygens_on_one_Si": 8, "O_O_bonds": 0}, "structure_from_the_learned_potentials": {"cell_angstrom": [10.5, 10.5, 30.0], "elements": "Si O Si O O O O Si Si Si O Si Si O O O O O Si O O O Si Si O O Si O O Si Si O Si O O O O O Si O O Si O O O O O Si Si O O O O Si Si O O O O O O Si Si O O O O Si O Si O O O Hf Hf O Hf Hf O Hf Hf O O O O O O O O O Hf Hf Hf O O O O O O O Hf Hf Hf Hf O O O O Hf O O O Hf O O Hf O O O O O Hf O O O O O Hf O O O O Hf O Hf Hf Hf Hf O O O O O Hf V V O O O V Ag O Ag Ag O O O O O Ag O O V O", "tags": "11111001000011011001110101010110000100111000010100101100000111001011101122211121121121111122211112121112121211111212221211212212111211111211122111111111111111111111", "positions_angstrom": [[6.168, 5.812, 9.783], [0.539, 10.288, 12.691], [1.486, 4.389, 10.887], [10.052, 2.015, 13.706], [7.271, 0.196, 10.202], [4.228, 0.771, 6.307], [3.615, 0.023, 8.661], [0.687, 7.003, 10.221], [8.544, 1.323, 6.423], [1.654, 8.799, 6.927], [7.317, 7.693, 6.404], [6.32, 3.353, 6.459], [10.212, 3.46, 13.022], [7.136, 2.968, 10.436], [10.498, 6.438, 8.848], [7.061, 5.52, 11.122], [0.026, 8.256, 10.972], [3.289, 8.769, 6.758], [4.272, 9.977, 7.276], [6.24, 9.034, 12.174], [0.972, 3.343, 11.991], [0.014, 4.534, 14.183], [1.027, 1.058, 6.138], [5.795, 2.892, 9.502], [3.034, 5.487, 8.324], [4.695, 1.889, 10.116], [7.544, 6.204, 7.046], [2.275, 7.296, 10.019], [8.376, 9.32, 8.287], [3.61, 1.062, 11.067], [7.323, 3.978, 11.715], [3.107, 3.1, 7.433], [0.102, 6.146, 7.268], [7.594, 2.522, 5.874], [7.888, 10.376, 6.007], [6.779, 1.089, 12.634], [9.104, 5.886, 6.739], [1.35, 9.315, 8.469], [0.121, 0.551, 14.095], [9.878, 0.139, 10.15], [0.538, 5.692, 11.168], [2.081, 4.222, 7.968], [1.308, 1.248, 7.744], [0.946, 4.78, 6.961], [2.177, 1.953, 5.36], [3.626, 1.912, 12.438], [8.712, 1.345, 8.067], [7.205, 10.304, 11.794], [7.343, 9.203, 7.007], [6.665, 4.953, 6.466], [6.18, 3.743, 12.838], [1.139, 9.95, 5.88], [4.01, 10.04, 11.496], [3.378, 6.121, 9.803], [8.544, 0.18, 9.191], [5.803, 9.532, 7.399], [6.145, 2.661, 7.937], [0.892, 7.412, 6.618], [7.179, 6.339, 8.625], [8.83, 3.85, 12.264], [1.354, 3.78, 9.374], [10.096, 9.714, 11.497], [2.012, 0.276, 8.855], [4.918, 3.121, 5.622], [3.028, 4.968, 10.947], [10.025, 1.533, 5.778], [2.125, 0.94, 10.333], [4.668, 9.191, 12.742], [5.342, 4.451, 9.454], [3.613, 2.255, 6.133], [4.865, 6.785, 9.959], [4.135, 7.772, 13.152], [2.005, 9.672, 22.791], [9.011, 8.0, 23.922], [0.272, 5.564, 22.313], [8.419, 6.45, 15.356], [9.019, 2.702, 21.692], [5.144, 9.977, 16.081], [9.021, 4.574, 22.819], [4.147, 5.192, 18.494], [5.661, 7.682, 20.133], [7.262, 6.755, 24.049], [3.779, 3.661, 21.299], [7.38, 1.138, 21.47], [5.51, 1.608, 23.496], [7.04, 2.787, 17.552], [7.402, 8.842, 20.268], [1.503, 0.734, 15.032], [5.501, 6.885, 18.313], [1.136, 2.474, 17.23], [3.752, 0.273, 23.328], [7.254, 0.272, 23.34], [5.509, 8.009, 23.915], [4.95, 9.522, 19.792], [3.481, 8.766, 16.276], [10.478, 8.767, 20.206], [9.056, 3.198, 19.509], [3.764, 9.195, 24.632], [8.953, 0.432, 19.117], [9.012, 1.604, 23.512], [0.338, 0.173, 19.645], [0.624, 3.763, 18.824], [3.713, 0.578, 19.485], [3.772, 5.567, 22.312], [3.763, 6.53, 20.3], [2.011, 1.608, 23.494], [1.136, 7.182, 15.539], [2.0, 7.101, 22.115], [7.017, 6.77, 16.837], [3.648, 1.134, 21.506], [7.923, 5.172, 18.047], [5.473, 1.625, 19.809], [2.074, 2.667, 21.719], [5.522, 4.581, 22.809], [7.286, 6.29, 20.43], [0.251, 0.27, 23.339], [5.502, 7.1, 22.109], [3.762, 6.753, 24.052], [5.752, 4.306, 19.362], [0.257, 9.19, 24.64], [3.408, 0.68, 17.371], [6.995, 0.179, 19.488], [7.251, 9.193, 24.64], [1.805, 1.846, 19.706], [2.021, 4.578, 22.81], [0.262, 6.749, 24.058], [7.272, 3.652, 21.285], [7.277, 5.565, 22.311], [0.015, 4.914, 17.36], [0.102, 1.104, 21.48], [6.259, 8.35, 15.844], [5.511, 9.673, 22.78], [5.245, 1.994, 13.568], [0.195, 6.22, 20.305], [10.232, 5.765, 15.645], [8.923, 7.441, 19.961], [5.534, 2.655, 21.649], [2.008, 8.004, 23.92], [5.995, 4.981, 16.332], [2.275, 9.65, 19.882], [0.353, 3.669, 21.178], [9.015, 7.097, 22.114], [9.005, 9.668, 22.794], [1.783, 7.68, 20.115], [1.761, 0.988, 16.747], [7.409, 3.829, 18.83], [5.755, 1.596, 15.568], [6.324, 10.399, 17.646], [2.324, 4.636, 19.104], [5.339, 3.382, 16.236], [4.963, 5.785, 13.209], [0.803, 10.397, 17.595], [7.293, 7.563, 13.67], [8.037, 1.068, 16.166], [9.502, 10.354, 14.986], [3.455, 5.994, 16.655], [8.632, 9.63, 12.185], [4.186, 3.362, 17.446], [1.9, 7.464, 18.156], [9.336, 9.043, 16.645], [4.462, 3.538, 14.789], [4.779, 10.28, 14.02], [2.532, 7.388, 16.567], [8.5, 7.629, 18.004]]}, "structure_after_r2SCAN": {"cell_angstrom": [10.5, 10.5, 30.0], "elements": "Si O Si O O O O Si Si Si O Si Si O O O O O Si O O O Si Si O O Si O O Si Si O Si O O O O O Si O O Si O O O O O Si Si O O O O Si Si O O O O O O Si Si O O O O Si O Si O O O Hf Hf O Hf Hf O Hf Hf O O O O O O O O O Hf Hf Hf O O O O O O O Hf Hf Hf Hf O O O O Hf O O O Hf O O Hf O O O O O Hf O O O O O Hf O O O O Hf O Hf Hf Hf Hf O O O O O Hf V V O O O V Ag O Ag Ag O O O O O Ag O O V O", "tags": "11111001000011011001110101010110000100111000010100101100000111001011101122211121121121111122211112121112121211111212221211212212111211111211122111111111111111111111", "positions_angstrom": [[6.143, 5.843, 9.767], [0.48, 10.27, 12.673], [1.493, 4.394, 10.881], [9.917, 2.026, 13.557], [7.253, 0.214, 10.172], [4.228, 0.771, 6.307], [3.615, 0.023, 8.661], [0.678, 7.001, 10.218], [8.544, 1.323, 6.423], [1.654, 8.799, 6.927], [7.317, 7.693, 6.404], [6.32, 3.353, 6.459], [10.175, 3.486, 12.952], [7.116, 3.007, 10.421], [10.498, 6.438, 8.848], [7.01, 5.57, 11.124], [-0.01, 8.239, 10.961], [3.289, 8.769, 6.758], [4.272, 9.977, 7.276], [6.171, 9.043, 12.088], [0.974, 3.351, 11.979], [-0.037, 4.522, 14.148], [1.027, 1.058, 6.138], [5.779, 2.922, 9.487], [3.034, 5.487, 8.324], [4.673, 1.923, 10.085], [7.544, 6.204, 7.046], [2.262, 7.303, 10.015], [8.376, 9.32, 8.287], [3.575, 1.089, 11.012], [7.303, 4.027, 11.687], [3.107, 3.1, 7.433], [0.102, 6.146, 7.268], [7.594, 2.522, 5.874], [7.888, 10.376, 6.007], [6.755, 1.083, 12.599], [9.104, 5.886, 6.739], [1.35, 9.315, 8.469], [0.016, 0.6, 14.012], [9.866, 0.136, 10.15], [0.547, 5.694, 11.169], [2.081, 4.222, 7.968], [1.308, 1.248, 7.744], [0.946, 4.78, 6.961], [2.177, 1.953, 5.36], [3.569, 1.941, 12.374], [8.712, 1.345, 8.067], [7.168, 10.299, 11.755], [7.343, 9.203, 7.007], [6.665, 4.953, 6.466], [6.181, 3.76, 12.82], [1.139, 9.95, 5.88], [3.956, 10.06, 11.408], [3.367, 6.136, 9.794], [8.544, 0.18, 9.191], [5.803, 9.532, 7.399], [6.145, 2.661, 7.937], [0.892, 7.412, 6.618], [7.179, 6.339, 8.625], [8.826, 3.949, 12.183], [1.364, 3.78, 9.374], [10.048, 9.692, 11.481], [2.012, 0.276, 8.855], [4.918, 3.121, 5.622], [3.033, 4.983, 10.944], [10.025, 1.533, 5.778], [2.088, 0.977, 10.307], [4.602, 9.206, 12.646], [5.326, 4.481, 9.432], [3.613, 2.255, 6.133], [4.846, 6.818, 9.937], [4.065, 7.792, 13.069], [1.771, 9.824, 22.598], [8.777, 8.152, 23.729], [0.038, 5.716, 22.12], [8.268, 6.468, 15.182], [8.788, 2.85, 21.508], [5.006, 10.024, 15.928], [8.786, 4.726, 22.626], [3.914, 5.306, 18.316], [5.441, 7.797, 19.924], [7.027, 6.907, 23.856], [3.534, 3.805, 21.126], [7.162, 1.274, 21.281], [5.275, 1.76, 23.303], [6.788, 2.875, 17.483], [7.184, 8.958, 20.058], [1.401, 0.843, 14.916], [5.304, 6.964, 18.117], [0.951, 2.649, 17.039], [3.518, 0.424, 23.136], [7.019, 0.424, 23.147], [5.274, 8.161, 23.722], [4.734, 9.636, 19.583], [3.315, 8.882, 16.138], [10.249, 8.892, 19.994], [8.824, 3.31, 19.357], [3.529, 9.346, 24.439], [8.745, 0.558, 18.917], [8.777, 1.756, 23.319], [0.114, 0.3, 19.471], [0.407, 3.883, 18.657], [3.498, 0.688, 19.318], [3.537, 5.719, 22.119], [3.536, 6.671, 20.11], [1.776, 1.76, 23.301], [0.973, 7.303, 15.324], [1.766, 7.253, 21.922], [6.825, 6.812, 16.629], [3.412, 1.278, 21.321], [7.668, 5.264, 17.917], [5.246, 1.742, 19.632], [1.835, 2.809, 21.534], [5.288, 4.733, 22.616], [7.063, 6.407, 20.244], [0.016, 0.422, 23.146], [5.268, 7.252, 21.916], [3.527, 6.905, 23.859], [5.482, 4.425, 19.251], [0.023, 9.342, 24.447], [3.239, 0.828, 17.23], [6.792, 0.306, 19.312], [7.016, 9.345, 24.447], [1.569, 1.987, 19.524], [1.786, 4.73, 22.617], [0.028, 6.901, 23.866], [7.042, 3.791, 21.098], [7.042, 5.716, 22.118], [-0.216, 5.067, 17.231], [-0.122, 1.247, 21.293], [6.095, 8.409, 15.671], [5.276, 9.825, 22.587], [5.203, 2.028, 13.464], [-0.036, 6.348, 20.116], [10.096, 5.849, 15.486], [8.702, 7.559, 19.761], [5.287, 2.807, 21.441], [1.773, 8.156, 23.727], [5.86, 5.024, 16.1], [2.054, 9.766, 19.719], [0.12, 3.816, 21.005], [8.78, 7.249, 21.921], [8.771, 9.82, 22.601], [1.553, 7.807, 19.914], [1.603, 1.153, 16.618], [7.159, 3.944, 18.735], [5.613, 1.681, 15.464], [6.191, 10.476, 17.471], [2.089, 4.775, 18.934], [5.145, 3.449, 16.072], [4.822, 5.77, 13.204], [0.631, 10.561, 17.443], [7.193, 7.45, 13.438], [7.965, 1.215, 16.166], [9.394, 10.452, 14.929], [3.261, 6.103, 16.465], [8.577, 9.589, 12.149], [3.968, 3.508, 17.265], [1.691, 7.588, 17.953], [9.131, 9.084, 16.469], [4.286, 3.584, 14.616], [4.706, 10.324, 13.898], [2.344, 7.505, 16.371], [8.291, 7.692, 17.809]]}, "run_times": ["melt and quench of 2 cells with the learned potential PET-MAD, 64 runs (164 atoms): 2,254 to 5,257 s each on 4 vCPUs (AMD EPYC, Intel Xeon).", "r²SCAN relaxation, 126 runs (164 atoms): 85 to 1,202 s each on 16 vCPUs (AMD EPYC, Intel Xeon).", "HSE06 single point, 4 runs (164 atoms): 884 to 1,703 s each on 16 vCPUs (Intel Xeon)."]}